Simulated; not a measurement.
{"formula": "InAl4Sb5", "space_group": "Imm2", "property": "electric field gradients and quadrupole couplings", "method": {"name": "r²SCAN+rVV10", "program": "dft", "known_error": "In our tests on 74 crystals, 83 quadrupole couplings of various elements lay typically 10% from the measured ones, and within 25% four times in five, though small ones can be far off."}, "notes": ["The gradients are for atoms at rest. Vzz is the tensor's principal value of largest size. A coupling is the size of eQVzz/h, for the isotope's tabulated quadrupole moment Q (Stone, IAEA, INDC(NDS)-0833, 2021). A site's number counts its element's sites in the structure's order.", "Spin–orbit coupling is left out, which can move the gradients at and beside In and Sb. In our tests it moved some heavy elements' by next to nothing, and Bi's in Bi₂Se₃ by over half.", "The remaining notes are on the crystal's structure and ground state.", "The gap in r²SCAN+rVV10 is typically 20 to 30% too narrow, by our tests.", "With spin–orbit coupling a gap in r²SCAN+rVV10 is usually too narrow, so it needn't be nearer the real one than the gap without."], "caution": "Some of these results are doubtful; see the notes after them.", "values": {"sites": {"In": {"Vzz_1e21_V_per_m2": 1.03, "asymmetry": 0.92, "isotope": "115In", "quadrupole_coupling_size_MHz": 19.2, "highest_NQR_line_MHz": 2.97}, "Al1": {"Vzz_1e21_V_per_m2": 0.091, "asymmetry": 0.62, "isotope": "27Al", "quadrupole_coupling_size_MHz": 0.321, "highest_NQR_line_MHz": 0.09}, "Al2": {"Vzz_1e21_V_per_m2": 0.193, "asymmetry": 0.13, "isotope": "27Al", "quadrupole_coupling_size_MHz": 0.686, "highest_NQR_line_MHz": 0.205}, "Sb1": {"Vzz_1e21_V_per_m2": -3.32, "asymmetry": 0.05, "Vzz_axis": "along b", "isotope": "121Sb", "quadrupole_coupling_size_MHz": 43.6, "highest_NQR_line_MHz": 13.1}, "Sb2": {"Vzz_1e21_V_per_m2": 5.63, "asymmetry": 0.22, "Vzz_axis": "towards a neighbouring In", "isotope": "121Sb", "quadrupole_coupling_size_MHz": 73.9, "highest_NQR_line_MHz": 22.0}, "Sb3": {"Vzz_1e21_V_per_m2": 0.76, "asymmetry": 0.91, "Vzz_axis": "along a", "isotope": "121Sb", "quadrupole_coupling_size_MHz": 10.0, "highest_NQR_line_MHz": 2.69}}}, "structure": {"cell": {"a": 4.402, "b": 22.027, "c": 6.228}, "sites": [["In", "2a", 0, 0, 0], ["Al", "4d", 0, 0.2022, 0.0002], ["Al", "4d", 0, 0.3975, 0.9989], ["Sb", "2b", 0, 0.5, 0.2243], ["Sb", "4d", 0, 0.1053, 0.2563], ["Sb", "4d", 0, 0.3, 0.2546]], "relaxed_in": "r²SCAN+rVV10", "starting_structure": "a calculated one, made by putting other elements into a structure from the Materials Project or the Crystallography Open Database and relaxing it with the learned potential PET-OMat"}, "ground_state": {"method": "r²SCAN+rVV10", "program": "dft", "energy_above_hull_meV_per_atom": 3, "magnetic_order": "none"}, "notes_on_the_results": {"notes": ["By Löwdin's projections, Sb1's p orbital along the axis of Vzz holds 1.20 electrons, and the two across it 1.20 each on average; Sb2's p orbital along the axis of Vzz holds 1.19 electrons, and the two across it 1.21 each on average; Sb3's p orbital along the axis of Vzz holds 1.21 electrons, and the two across it 1.21 each on average. These counts move charge from anions to cations, so they compare only between sites with like neighbours, and to about 0.03 electron. So small an imbalance says little about the gradient.", "Where the asymmetry is near 1, Vzz's sign and axis say little."]}, "run_times": {"this_property": ["r²SCAN+rVV10 single point with electric field gradients (10 atoms, 120 k-points): 44 s on 4 vCPUs (Intel Xeon).", "r²SCAN+rVV10 single point (10 atoms, 120 k-points): 70 s on 4 vCPUs (Intel Xeon).", "Together these used 7.6 vCPU-minutes."]}}